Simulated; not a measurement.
{"formula": "Ba2UPuS6", "space_group": "P2_1/c", "property": "refractive index and optical absorption", "method": {"name": "r²SCAN+rVV10 by independent particles, moved to HSE06's gap, without excitons, local fields, phonons or spin–orbit coupling", "program": "dft", "known_error": "In our test on PbTe, whose gap spin–orbit coupling nearly closes, this method falsely made it a solar cell of 28% efficiency."}, "notes": ["Spin–orbit coupling, which is left out, splits a partly filled f shell, and may change the gap and this spectrum markedly.", "The onsets share the error of HSE06's gap. We have no test on such magnets, and in our tests on four magnetic dioxides of actinides HSE06 missed the measured gap by 0.3 eV on average.", "Coordinates of k are in the reciprocal axes of the conventional cell.", "The remaining notes are on the crystal's structure and ground state.", "A partly filled 5f shell has several states in r²SCAN, and a calculation can end in one that is up to 0.1 eV per atom above the lowest, with another gap and another ranking of the magnetic orders.", "The ground state's moments on uranium and plutonium are the spins alone, without the orbital moments that spin–orbit coupling brings. The real moments on uranium and plutonium, and their order, may be quite different, or they may vanish.", "r²SCAN puts the filled 5f levels of uranium and plutonium too high and the empty ones too low, so the real gap may be much wider than r²SCAN's.", "The ground state's two gaps alone don't show whether spin–orbit coupling has inverted the bands.", "With spin–orbit coupling a gap in r²SCAN+rVV10 is usually too narrow, unless the bands are inverted, so it needn't be nearer the real one than the gap without.", "r²SCAN+rVV10 can choose the wrong magnetic order, or give one to a crystal that really has none."], "caution": "Some of these results are doubtful; see the notes after them.", "structure": {"cell": {"a": 7.17, "b": 7.483, "c": 12.58, "beta": 124.65}, "sites": [["Ba", "4e", 0.2318, 0.0629, 0.7499], ["U", "2a", 0, 0, 0], ["Pu", "2d", 0.5, 0, 0.5], ["S", "4e", 0.1463, 0.2089, 0.4523], ["S", "4e", 0.2502, 0.6958, 0.4555], ["S", "4e", 0.3317, 0.0223, 0.2437]], "relaxed_in": "r²SCAN+rVV10", "starting_structure": "a calculated one from the Alexandria database"}, "values": {"refractive_index_at_long_wavelengths": 2.51, "electronic_permittivity": 6.31, "refractive_index_at_589_nm": 2.92, "refractive_index_at_589_nm_by_polarisation": {"nearly perpendicular to the bc plane": 2.8, "along b": 2.86, "at 5° from c": 3.08}, "birefringence_at_long_wavelengths": 0.074, "birefringence_at_589_nm": 0.281, "abbe_number": null, "onset_of_direct_absorption_at_1_per_μm_eV": 1.82, "onset_above_band_gap_eV": 0.06, "onset_of_direct_absorption_at_10_per_μm_eV": 2.19, "direct_absorption_at_589_nm_per_μm": 7.5, "efficiency_of_an_ideal_solar_cell_0.5_μm_thick_by_direct_absorption_percent": 25.5}, "ground_state": {"method": "r²SCAN+rVV10", "program": "dft", "energy_above_hull_meV_per_atom": 0, "magnetic_order": "ferromagnetic"}, "notes_on_the_results": {"notes": ["Spin–orbit coupling takes much of r²SCAN+rVV10's gap, so this spectrum, which lacks it, may be far from the real one.", "Every transition is moved up by 1.43 eV, which makes the least direct gap 1.80 eV, as in HSE06. The band gap in HSE06 is 1.76 eV, and without phonons nothing is absorbed between the two.", "The transition across r²SCAN+rVV10's least direct gap, at the zone-boundary point k = (0.5, 0, 0), is weak: its Kane energy 2|p|²/m is 0.13 eV, as a mean over polarisations. The first transition at that point whose mean Kane energy is 1 eV or more lies 2.34 eV higher.", "Some polarisation reaches 1 per μm at 1.80 eV, and at 1.94 eV all of them do, a spread of 0.14 eV. The first polarisation lies at 45° from a and the last at 15° from c, 85° apart.", "Up to 9 eV, the mean ε₂, smoothed by 0.1 eV, has peaks of 3.5 at 2.7 eV, 5.1 at 4.5 eV and 7.0 at 6.4 eV.", "Light of 589 nm lies above the direct gap, so the index there is the real part of a complex one, which we haven't tested and which can change fast with the wavelength. The mean index doesn't rise from 656 nm to 486, where it is 2.96 and 2.65, so it has no Abbe number.", "Sunlight (AM1.5G) offers 20.7 mA/cm² above the band gap of 1.76 eV, of which a film 500 nm thick on a mirror, with no reflection at its front, absorbs 18.9. With only the radiative loss of a perfect absorber with that gap, a film's efficiency would be 25.5%. That is as uncertain as the absorption near the edge.", "The shift exceeds the gap that it corrects, so the strength of the absorption near the edge is uncertain. Where that absorption is strong, the index is uncertain too, even at long wavelengths. In a magnet one shift for all transitions is crude, and those within an ion's own shell, which colour many such crystals, are missing. With uranium and Pu, spin–orbit coupling could lower the edge by anything from almost nothing to about 1.2 eV, and no value from this spectrum is corrected for that. If p, d or f levels of uranium and Pu form a band edge, spin–orbit coupling mixes them, which can brighten a weak or forbidden transition, though not one that parity forbids, and can shrink the spread between polarisations. r²SCAN+rVV10 misplaces the f levels of uranium and Pu, so the transitions from or to them are unreliable."]}, "run_times": {"this_property": ["HSE06 single point with band energies (20 atoms, 18 k-points, bands at 8 k-points, spin-polarised): 1.7 h on 16 vCPUs (Intel Xeon).", "HSE06 single point with band energies (20 atoms, 18 k-points, bands at 8 k-points, spin-polarised): 16 min on 32 vCPUs (Intel Xeon).", "PBEsol+U single point, with its SCF unconverged (20 atoms, 4 k-points, spin-polarised): 2.7 min on 4 vCPUs (Intel Xeon).", "PBEsol+U single point, 2 runs (20 atoms, 4 k-points, spin-polarised): 52 s to 8.3 min each on 4 vCPUs (Intel Xeon).", "PBEsol+U search for the lowest filling of the orbitals (20 atoms, 4 k-points, spin-polarised, light settings): 13 min on 4 vCPUs (Intel Xeon).", "r²SCAN+rVV10 single point with independent-particle optics, with its SCF unconverged (20 atoms, 72 k-points, 167 empty bands, spin-polarised): 6.8 min on 16 vCPUs (Intel Xeon).", "r²SCAN+rVV10 single point with independent-particle optics (20 atoms, 72 k-points, 167 empty bands, k·p interpolation between the k-points, spin-polarised): 37 min on 32 vCPUs (Intel Xeon).", "r²SCAN+rVV10 single point with independent-particle optics (20 atoms, 72 k-points, 1 k-point for the optics, 94 empty bands, spin-polarised): 16 min on 16 vCPUs (Intel Xeon).", "Together these used 63 vCPU-hours."]}}